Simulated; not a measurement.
{"material": "amorphous Ga₀.₉Be₀.₁O₁.₀₅N₀.₂₆ on GaN", "family": "amorphous insulators on GaN and silicon carbide", "design": {"channel": "GaN", "host": "Ga", "guest": "Be", "share": 0.1, "nitrogen": 0.2}, "what": "one periodic stack of amorphous Ga₀.₉Be₀.₁O₁.₀₅N₀.₂₆ and GaN(0001), with two interfaces", "formula": "Be6Ga173H18N137O69", "method": "Quenched from the melt with the learned potential PET-MAD, and partly relaxed in r²SCAN with the channel's inner planes held. The barriers use this stack's line-up, HSE06 edges for the channel, and dielectric-dependent PBE0 edges for the vibrating glass. The channel is two mirrored halves, whose backs are capped with hydrogen and face each other across a gap.", "check_against_measurements": {"summary": "Barriers for holes were compared with 18 photoemission values from three groups, mostly of simple oxides on GaN. A change of insulator within one group's values was 0.63 eV off, against 1.03 eV for predicting no change, but among the metal oxides alone it was hardly better than predicting no change. Barriers for electrons failed the same check (1.6 eV off, no better than no change), and oxynitrides, the interface's own dipole and the other properties are unchecked.", "properties": {"barrier for holes": {"bar": "missed, with an error in a change of 0.63 eV, where 0.5 was allowed and predicting no change gives 1.03", "least_change_taken_as_resolved": "0.65 eV"}}, "failed": {"barrier for electrons": "an error in a change of 1.63 eV, against a bar of 0.50 and 1.60 for predicting no change"}}, "known_limit": "Against 12 measured cases on GaN and SiC, ten of this method's conduction edges were within about 0.8 eV, as often high as low. MgO's was about 3 eV too low, and that of an oxide of Al and Ti 1.5 eV too high. So a change in the barrier for electrons between insulators was no better than predicting none.", "caveats": ["By our own rule, a cell is partly crystallised if its cations' strongest Bragg peak is over half a perfect crystal's. Glassy ones have 0.15 to 0.4 of it, and some lie between.", "The hybrid's gaps of these glasses can miss those of real films by about 2 eV either way. Silica's is 9.9 eV against a measured 8.9 (Afanas'ev and Stesmans, 2000), and MgO's barriers on GaN are 2.3 eV for holes and 0.1 for electrons, against a measured 1.2 and 2.8 (Supardan and colleagues, 2019)."], "against_photoemission": "This very pair wasn't compared. In the check's Ga₂O₃ on GaN, the insulator's conduction edge over the channel's valence edge is 0.38 eV below one group's measured value, and the barrier for holes is within 0.1 eV of one group's measured value. Nitrogen moves the valence edge, and this design may miss by another amount.", "quench_ps": 14.1, "partly_crystallised": false, "strongest_bragg_peak_of_the_cations": 0.224, "barriers_ev": {"electrons": 0.331, "holes": 0.555}, "r2scan_gap_at_one_k_point_ev": 1.955, "largest_force_left_ev_angstrom": 0.185, "structure_from_learned_potential": {"lattice_angstrom": [[9.567, 5.524, 0.0], [-9.567, 5.524, 0.0], [0.0, 0.0, 46.761]], "sites_fractional": [["Ga", 0.0036, 0.5085, 0.6004], ["Ga", 0.1676, 0.8355, 0.6001], ["Ga", 0.0001, 0.9991, 0.5989], ["Ga", 0.1677, 0.3341, 0.6009], ["Ga", 0.3369, 0.6717, 0.5977], ["Ga", 0.3347, 0.1687, 0.6009], ["Ga", 0.5004, 0.5017, 0.6002], ["Ga", 0.6681, 0.8371, 0.597], ["Ga", 0.5002, 0.0013, 0.6005], ["Ga", 0.6672, 0.3367, 0.5996], ["Ga", 0.8327, 0.6649, 0.5962], ["Ga", 0.8311, 0.168, 0.6026], ["N", 0.1687, 0.6706, 0.5863], ["N", 0.3334, 0.0018, 0.5866], ["N", 0.1676, 0.1681, 0.5865], ["N", 0.3323, 0.5001, 0.5867], ["N", 0.503, 0.8395, 0.5849], ["N", 0.4993, 0.3352, 0.5862], ["N", 0.6644, 0.6667, 0.5849], ["N", 0.8359, 0.0058, 0.5861], ["N", 0.6669, 0.1678, 0.587], ["N", 0.8349, 0.4991, 0.585], ["N", 0.0019, 0.8339, 0.5855], ["N", 0.0014, 0.3372, 0.5882], ["Ga", 0.1663, 0.667, 0.5443], ["Ga", 0.3336, 0.0005, 0.5448], ["Ga", 0.1674, 0.1672, 0.5447], ["Ga", 0.3331, 0.4993, 0.5446], ["Ga", 0.5006, 0.8349, 0.5437], ["Ga", 0.4998, 0.3333, 0.5446], ["Ga", 0.6655, 0.6661, 0.5437], ["Ga", 0.8341, 0.0018, 0.5444], ["Ga", 0.667, 0.1665, 0.545], ["Ga", 0.8335, 0.4989, 0.5438], ["Ga", 0.001, 0.8339, 0.544], ["Ga", 0.0, 0.3335, 0.5455], ["N", 0.0, 0.5, 0.5308], ["N", 0.1667, 0.8333, 0.5308], ["N", 0.0, 0.0, 0.5308], ["N", 0.1667, 0.3333, 0.5308], ["N", 0.3333, 0.6667, 0.5308], ["N", 0.3333, 0.1667, 0.5308], ["N", 0.5, 0.5, 0.5308], ["N", 0.6667, 0.8333, 0.5308], ["N", 0.5, 0.0, 0.5308], ["N", 0.6667, 0.3333, 0.5308], ["N", 0.8333, 0.6667, 0.5308], ["N", 0.8333, 0.1667, 0.5308], ["Ga", 0.0, 0.5, 0.4889], ["Ga", 0.1667, 0.8333, 0.4889], ["Ga", 0.0, 0.0, 0.4889], ["Ga", 0.1667, 0.3333, 0.4889], ["Ga", 0.3333, 0.6667, 0.4889], ["Ga", 0.3333, 0.1667, 0.4889], ["Ga", 0.5, 0.5, 0.4889], ["Ga", 0.6667, 0.8333, 0.4889], ["Ga", 0.5, 0.0, 0.4889], ["Ga", 0.6667, 0.3333, 0.4889], ["Ga", 0.8333, 0.6667, 0.4889], ["Ga", 0.8333, 0.1667, 0.4889], ["N", 0.1667, 0.6667, 0.4752], ["N", 0.3333, 1.0, 0.4752], ["N", 0.1667, 0.1667, 0.4752], ["N", 0.3333, 0.5, 0.4752], ["N", 0.5, 0.8333, 0.4752], ["N", 0.5, 0.3333, 0.4752], ["N", 0.6667, 0.6667, 0.4752], ["N", 0.8333, 1.0, 0.4752], ["N", 0.6667, 0.1667, 0.4752], ["N", 0.8333, 0.5, 0.4752], ["N", 0.0, 0.8333, 0.4752], ["N", 1.0, 0.3333, 0.4752], ["Ga", 0.1667, 0.6667, 0.4334], ["Ga", 0.3333, 1.0, 0.4334], ["Ga", 0.1667, 0.1667, 0.4334], ["Ga", 0.3333, 0.5, 0.4334], ["Ga", 0.5, 0.8333, 0.4334], ["Ga", 0.5, 0.3333, 0.4334], ["Ga", 0.6667, 0.6667, 0.4334], ["Ga", 0.8333, 1.0, 0.4334], ["Ga", 0.6667, 0.1667, 0.4334], ["Ga", 0.8333, 0.5, 0.4334], ["Ga", 0.0, 0.8333, 0.4334], ["Ga", 1.0, 0.3333, 0.4334], ["N", 0.0, 0.5, 0.4197], ["N", 0.1667, 0.8333, 0.4197], ["N", 0.0, 0.0, 0.4197], ["N", 0.1667, 0.3333, 0.4197], ["N", 0.3333, 0.6667, 0.4197], ["N", 0.3333, 0.1667, 0.4197], ["N", 0.5, 0.5, 0.4197], ["N", 0.6667, 0.8333, 0.4197], ["N", 0.5, 0.0, 0.4197], ["N", 0.6667, 0.3333, 0.4197], ["N", 0.8333, 0.6667, 0.4197], ["N", 0.8333, 0.1667, 0.4197], ["Ga", 0.0, 0.5, 0.3779], ["Ga", 0.1667, 0.8333, 0.3779], ["Ga", 0.0, 0.0, 0.3779], ["Ga", 0.1667, 0.3333, 0.3779], ["Ga", 0.3333, 0.6667, 0.3779], ["Ga", 0.3333, 0.1667, 0.3779], ["Ga", 0.5, 0.5, 0.3779], ["Ga", 0.6667, 0.8333, 0.3779], ["Ga", 0.5, 0.0, 0.3779], ["Ga", 0.6667, 0.3333, 0.3779], ["Ga", 0.8333, 0.6667, 0.3779], ["Ga", 0.8333, 0.1667, 0.3779], ["N", 0.1667, 0.6667, 0.3642], ["N", 0.3333, 1.0, 0.3642], ["N", 0.1667, 0.1667, 0.3642], ["N", 0.3333, 0.5, 0.3642], ["N", 0.5, 0.8333, 0.3642], ["N", 0.5, 0.3333, 0.3642], ["N", 0.6667, 0.6667, 0.3642], ["N", 0.8333, 1.0, 0.3642], ["N", 0.6667, 0.1667, 0.3642], ["N", 0.8333, 0.5, 0.3642], ["N", 0.0, 0.8333, 0.3642], ["N", 1.0, 0.3333, 0.3642], ["H", 0.3333, 1.0, 0.3424], ["H", 0.1667, 0.1667, 0.3424], ["H", 0.3333, 0.5, 0.3424], ["H", 0.5, 0.8333, 0.3424], ["H", 0.6667, 0.6667, 0.3424], ["H", 0.6667, 0.1667, 0.3424], ["H", 0.8333, 0.5, 0.3424], ["H", 0.0, 0.8333, 0.3424], ["H", 1.0, 0.3333, 0.3424], ["Ga", 0.0049, 0.5, 0.9963], ["Ga", 0.166, 0.83, 0.9985], ["Ga", 0.9971, 0.995, 0.0012], ["Ga", 0.1751, 0.3303, 0.0006], ["Ga", 0.3297, 0.6607, 0.002], ["Ga", 0.3407, 0.161, 0.9971], ["Ga", 0.5093, 0.5065, 0.0007], ["Ga", 0.6655, 0.8326, 0.0031], ["Ga", 0.4999, 0.9961, 0.0046], ["Ga", 0.6775, 0.3365, 0.0005], ["Ga", 0.8388, 0.6663, 0.9974], ["Ga", 0.8347, 0.1636, 0.9986], ["N", 0.1648, 0.6646, 0.0136], ["N", 0.3307, 0.9962, 0.0141], ["N", 0.1714, 0.1608, 0.0123], ["N", 0.339, 0.4987, 0.0147], ["N", 0.497, 0.8274, 0.0157], ["N", 0.5047, 0.3337, 0.0125], ["N", 0.6755, 0.6693, 0.0136], ["N", 0.8337, 0.0002, 0.0145], ["N", 0.6705, 0.1654, 0.0145], ["N", 0.8412, 0.5034, 0.0128], ["N", 0.0, 0.8299, 0.0136], ["N", 0.0044, 0.3315, 0.0119], ["Ga", 0.1654, 0.6663, 0.0551], ["Ga", 0.3314, 0.9995, 0.0556], ["Ga", 0.1678, 0.1658, 0.0549], ["Ga", 0.3343, 0.4999, 0.056], ["Ga", 0.4992, 0.832, 0.0568], ["Ga", 0.5003, 0.3327, 0.0548], ["Ga", 0.6686, 0.6666, 0.0556], ["Ga", 0.8339, 0.0011, 0.0559], ["Ga", 0.6683, 0.1673, 0.0559], ["Ga", 0.8354, 0.5013, 0.0548], ["Ga", 0.9997, 0.832, 0.0551], ["Ga", 0.0004, 0.3338, 0.0544], ["N", 0.0, 0.5, 0.0692], ["N", 0.1667, 0.8333, 0.0692], ["N", 0.0, 0.0, 0.0692], ["N", 0.1667, 0.3333, 0.0692], ["N", 0.3333, 0.6667, 0.0692], ["N", 0.3333, 0.1667, 0.0692], ["N", 0.5, 0.5, 0.0692], ["N", 0.6667, 0.8333, 0.0692], ["N", 0.5, 0.0, 0.0692], ["N", 0.6667, 0.3333, 0.0692], ["N", 0.8333, 0.6667, 0.0692], ["N", 0.8333, 0.1667, 0.0692], ["Ga", 0.0, 0.5, 0.1111], ["Ga", 0.1667, 0.8333, 0.1111], ["Ga", 0.0, 0.0, 0.1111], ["Ga", 0.1667, 0.3333, 0.1111], ["Ga", 0.3333, 0.6667, 0.1111], ["Ga", 0.3333, 0.1667, 0.1111], ["Ga", 0.5, 0.5, 0.1111], ["Ga", 0.6667, 0.8333, 0.1111], ["Ga", 0.5, 0.0, 0.1111], ["Ga", 0.6667, 0.3333, 0.1111], ["Ga", 0.8333, 0.6667, 0.1111], ["Ga", 0.8333, 0.1667, 0.1111], ["N", 0.1667, 0.6667, 0.1248], ["N", 0.3333, 1.0, 0.1248], ["N", 0.1667, 0.1667, 0.1248], ["N", 0.3333, 0.5, 0.1248], ["N", 0.5, 0.8333, 0.1248], ["N", 0.5, 0.3333, 0.1248], ["N", 0.6667, 0.6667, 0.1248], ["N", 0.8333, 1.0, 0.1248], ["N", 0.6667, 0.1667, 0.1248], ["N", 0.8333, 0.5, 0.1248], ["N", 0.0, 0.8333, 0.1248], ["N", 1.0, 0.3333, 0.1248], ["Ga", 0.1667, 0.6667, 0.1666], ["Ga", 0.3333, 1.0, 0.1666], ["Ga", 0.1667, 0.1667, 0.1666], ["Ga", 0.3333, 0.5, 0.1666], ["Ga", 0.5, 0.8333, 0.1666], ["Ga", 0.5, 0.3333, 0.1666], ["Ga", 0.6667, 0.6667, 0.1666], ["Ga", 0.8333, 1.0, 0.1666], ["Ga", 0.6667, 0.1667, 0.1666], ["Ga", 0.8333, 0.5, 0.1666], ["Ga", 0.0, 0.8333, 0.1666], ["Ga", 1.0, 0.3333, 0.1666], ["N", 0.0, 0.5, 0.1803], ["N", 0.1667, 0.8333, 0.1803], ["N", 0.0, 0.0, 0.1803], ["N", 0.1667, 0.3333, 0.1803], ["N", 0.3333, 0.6667, 0.1803], ["N", 0.3333, 0.1667, 0.1803], ["N", 0.5, 0.5, 0.1803], ["N", 0.6667, 0.8333, 0.1803], ["N", 0.5, 0.0, 0.1803], ["N", 0.6667, 0.3333, 0.1803], ["N", 0.8333, 0.6667, 0.1803], ["N", 0.8333, 0.1667, 0.1803], ["Ga", 0.0, 0.5, 0.2222], ["Ga", 0.1667, 0.8333, 0.2222], ["Ga", 0.0, 0.0, 0.2222], ["Ga", 0.1667, 0.3333, 0.2222], ["Ga", 0.3333, 0.6667, 0.2222], ["Ga", 0.3333, 0.1667, 0.2222], ["Ga", 0.5, 0.5, 0.2222], ["Ga", 0.6667, 0.8333, 0.2222], ["Ga", 0.5, 0.0, 0.2222], ["Ga", 0.6667, 0.3333, 0.2222], ["Ga", 0.8333, 0.6667, 0.2222], ["Ga", 0.8333, 0.1667, 0.2222], ["N", 0.1667, 0.6667, 0.2359], ["N", 0.3333, 1.0, 0.2359], ["N", 0.1667, 0.1667, 0.2359], ["N", 0.3333, 0.5, 0.2359], ["N", 0.5, 0.8333, 0.2359], ["N", 0.5, 0.3333, 0.2359], ["N", 0.6667, 0.6667, 0.2359], ["N", 0.8333, 1.0, 0.2359], ["N", 0.6667, 0.1667, 0.2359], ["N", 0.8333, 0.5, 0.2359], ["N", 0.0, 0.8333, 0.2359], ["N", 1.0, 0.3333, 0.2359], ["H", 0.3333, 1.0, 0.2577], ["H", 0.1667, 0.1667, 0.2577], ["H", 0.3333, 0.5, 0.2577], ["H", 0.5, 0.8333, 0.2577], ["H", 0.6667, 0.6667, 0.2577], ["H", 0.6667, 0.1667, 0.2577], ["H", 0.8333, 0.5, 0.2577], ["H", 0.0, 0.8333, 0.2577], ["H", 1.0, 0.3333, 0.2577], ["N", 0.4976, 0.5055, 0.6422], ["Ga", 0.8305, 0.8241, 0.6519], ["Be", 0.3584, 0.5196, 0.8087], ["O", 0.8444, 0.8461, 0.7258], ["Be", 0.8222, 0.7855, 0.7913], ["O", 0.6179, 0.5725, 0.741], ["O", 0.3981, 0.3156, 0.9088], ["O", 0.7309, 0.1503, 0.7746], ["O", 0.031, 0.6017, 0.8431], ["O", 0.4834, 0.648, 0.8739], ["O", 0.3899, 0.2926, 0.7494], ["O", 0.3447, 0.9422, 0.6923], ["O", 0.4766, 0.842, 0.9118], ["Ga", 0.8359, 0.6771, 0.7084], ["Ga", 0.394, 0.2765, 0.7962], ["N", 0.8528, 0.1941, 0.6437], ["Ga", 0.3127, 0.1249, 0.9155], ["O", 0.97, 0.8985, 0.7846], ["Ga", 0.3503, 0.8313, 0.6609], ["Ga", 0.5511, 0.162, 0.9491], ["Ga", 0.3395, 0.6431, 0.7168], ["O", 0.6188, 0.2439, 0.8706], ["Ga", 0.2191, 0.7044, 0.8229], ["O", 0.2915, 0.3553, 0.8075], ["O", 0.1002, 0.7026, 0.7923], ["O", 0.6733, 0.3566, 0.739], ["O", 0.9494, 0.9546, 0.9626], ["N", 0.7581, 0.8346, 0.9137], ["Ga", 0.0093, 0.4934, 0.8753], ["O", 0.6574, 0.155, 0.9195], ["Ga", 0.9643, 0.6182, 0.9328], ["O", 0.2394, 0.3255, 0.8675], ["O", 0.1322, 0.0755, 0.9182], ["O", 0.7204, 0.7074, 0.6803], ["N", 0.1177, 0.1392, 0.7449], ["O", 0.2606, 0.8658, 0.8447], ["O", 0.6737, 0.8311, 0.6368], ["Ga", 0.6724, 0.5179, 0.6559], ["Ga", 0.606, 0.2004, 0.7641], ["Ga", 0.175, 0.5257, 0.7632], ["Ga", 0.5616, 0.064, 0.8866], ["Ga", 0.4085, 0.4602, 0.887], ["O", 0.2442, 0.7212, 0.7398], ["Ga", 0.0237, 0.7765, 0.7677], ["O", 0.1717, 0.311, 0.6423], ["O", 0.6289, 0.5348, 0.9031], ["Ga", 0.8785, 0.2525, 0.7981], ["O", 0.6993, 0.4809, 0.6943], ["O", 0.0001, 0.7273, 0.6872], ["O", 0.5334, 0.5259, 0.9602], ["O", 0.6142, 0.0255, 0.7008], ["O", 0.9257, 0.1045, 0.6919], ["Ga", 0.1693, 0.4688, 0.9424], ["Ga", 0.9382, 0.0124, 0.8402], ["Ga", 0.508, 0.1774, 0.6559], ["Ga", 0.068, 0.2392, 0.8894], ["N", 0.4407, 0.0524, 0.7463], ["O", 0.6124, 0.9635, 0.8641], ["O", 0.9947, 0.5335, 0.6404], ["O", 0.3571, 0.0083, 0.8952], ["O", 0.3259, 0.6613, 0.9625], ["Ga", 0.7807, 0.1385, 0.6847], ["Ga", 0.2749, 0.0795, 0.7486], ["N", 0.3365, 0.1674, 0.6427], ["O", 0.7085, 0.3201, 0.9621], ["Ga", 0.0002, 0.0182, 0.7164], ["Ga", 0.6925, 0.6363, 0.8328], ["Ga", 0.528, 0.3955, 0.72], ["O", 0.4253, 0.1858, 0.8284], ["O", 0.24, 0.0854, 0.7899], ["O", 0.8232, 0.664, 0.6353], ["N", 0.7904, 0.8177, 0.8519], ["Ga", 0.1734, 0.7963, 0.7095], ["Ga", 0.1498, 0.3487, 0.8345], ["O", 0.8029, 0.35, 0.819], ["O", 0.41, 0.8322, 0.7976], ["N", 0.023, 0.7924, 0.9048], ["O", 0.3694, 0.7022, 0.636], ["O", 0.025, 0.3163, 0.9192], ["Ga", 0.1906, 0.835, 0.8834], ["Ga", 0.6851, 0.6519, 0.9345], ["Ga", 0.8553, 0.3126, 0.9348], ["Ga", 0.2562, 0.0221, 0.8298], ["O", 0.1444, 0.0474, 0.6923], ["O", 0.4674, 0.7515, 0.6851], ["Ga", 0.0009, 0.156, 0.6547], ["O", 0.1355, 0.8222, 0.9594], ["Ga", 0.1677, 0.9979, 0.657], ["O", 0.8338, 0.6532, 0.9558], ["Ga", 0.3879, 0.3572, 0.9471], ["N", 0.6709, 0.3462, 0.6404], ["O", 0.4895, 0.9858, 0.9652], ["O", 0.1716, 0.8361, 0.641], ["N", 0.5138, 0.7956, 0.7374], ["N", 0.3884, 0.1834, 0.956], ["Be", 0.7027, 0.3406, 0.7051], ["O", 0.4874, 0.0053, 0.6408], ["O", 0.0157, 0.3406, 0.8612], ["O", 0.0953, 0.9918, 0.8449], ["N", 0.0131, 0.4938, 0.9553], ["O", 0.197, 0.682, 0.681], ["Ga", 0.4755, 0.8248, 0.9501], ["O", 0.5235, 0.612, 0.8177], ["Ga", 0.6225, 0.3012, 0.8327], ["O", 0.8338, 0.1422, 0.9585], ["O", 0.3103, 0.5132, 0.9147], ["O", 0.8224, 0.3209, 0.6922], ["Ga", 0.0659, 0.0963, 0.7839], ["O", 0.9432, 0.0578, 0.879], ["Ga", 0.9276, 0.5441, 0.81], ["O", 0.2257, 0.3529, 0.962], ["Ga", 0.8066, 0.9718, 0.944], ["O", 0.3738, 0.3688, 0.6973], ["Be", 0.4805, 0.0609, 0.7093], ["O", 0.5394, 0.2144, 0.6953], ["O", 0.2503, 0.5513, 0.828], ["Ga", 0.6516, 0.8326, 0.8782], ["N", 0.8039, 0.6272, 0.7993], ["O", 0.6999, 0.8101, 0.7816], ["Be", 0.5532, 0.8724, 0.7069], ["Ga", 0.3415, 0.3341, 0.6582], ["O", 0.1389, 0.8922, 0.7389], ["O", 0.6426, 0.8354, 0.9636], ["Ga", 0.666, 0.7651, 0.7428], ["O", 0.1865, 0.6616, 0.8893], ["Ga", 0.3565, 0.6761, 0.8952], ["O", 0.6598, 0.4726, 0.8499], ["Ga", 0.911, 0.8637, 0.8873], ["N", 0.9962, 0.9887, 0.6401], ["N", 0.2056, 0.4632, 0.7274], ["Ga", 0.5148, 0.7427, 0.7941], ["Ga", 0.0619, 0.9125, 0.9393], ["Be", 0.0692, 0.6715, 0.6623], ["O", 0.3541, 0.5829, 0.7781], ["Ga", 0.4087, 0.8719, 0.7586], ["Ga", 0.6991, 0.4271, 0.8876], ["N", 0.9915, 0.1681, 0.8127], ["O", 0.5854, 0.3357, 0.7896], ["Ga", 0.2441, 0.3213, 0.7308], ["N", 0.8719, 0.4631, 0.9041], ["Ga", 0.5142, 0.6811, 0.6537], ["Ga", 0.7193, 0.5149, 0.7659], ["O", 0.891, 0.6324, 0.7441], ["O", 0.0132, 0.4355, 0.7847], ["Ga", 0.8484, 0.3656, 0.6533]]}, "structure_after_r2scan": {"lattice_angstrom": [[9.567, 5.524, 0.0], [-9.567, 5.524, 0.0], [0.0, 0.0, 46.761]], "sites_fractional": [["Ga", 0.0004, 0.5056, 0.6018], ["Ga", 0.1666, 0.8352, 0.6004], ["Ga", 0.9975, 0.998, 0.5988], ["Ga", 0.1645, 0.3325, 0.6011], ["Ga", 0.3332, 0.6701, 0.5975], ["Ga", 0.3311, 0.1668, 0.6011], ["Ga", 0.4979, 0.5003, 0.6004], ["Ga", 0.6657, 0.835, 0.5972], ["Ga", 0.4971, 0.9997, 0.6009], ["Ga", 0.6635, 0.3348, 0.5999], ["Ga", 0.8312, 0.6636, 0.5963], ["Ga", 0.827, 0.1649, 0.6026], ["N", 0.164, 0.668, 0.5866], ["N", 0.3321, 0.0015, 0.5864], ["N", 0.1652, 0.1673, 0.5865], ["N", 0.3297, 0.4988, 0.5868], ["N", 0.5007, 0.8381, 0.585], ["N", 0.4962, 0.3337, 0.5863], ["N", 0.6625, 0.6651, 0.5848], ["N", 0.833, 0.0039, 0.586], ["N", 0.6639, 0.1663, 0.5871], ["N", 0.8335, 0.4971, 0.5856], ["N", 0.0003, 0.8329, 0.5856], ["N", 0.9982, 0.3353, 0.5885], ["Ga", 0.1653, 0.6666, 0.5446], ["Ga", 0.3336, 0.0006, 0.5448], ["Ga", 0.1672, 0.1672, 0.5447], ["Ga", 0.3328, 0.499, 0.5446], ["Ga", 0.5004, 0.8351, 0.5438], ["Ga", 0.4994, 0.3332, 0.5447], ["Ga", 0.6654, 0.6659, 0.5437], ["Ga", 0.8337, 0.0015, 0.5444], ["Ga", 0.6664, 0.1662, 0.5451], ["Ga", 0.8336, 0.4988, 0.5442], ["Ga", 0.0009, 0.8338, 0.544], ["Ga", 0.9997, 0.3336, 0.5457], ["N", 0.0, 0.5, 0.5308], ["N", 0.1667, 0.8333, 0.5308], ["N", 0.0, 0.0, 0.5308], ["N", 0.1667, 0.3333, 0.5308], ["N", 0.3333, 0.6667, 0.5308], ["N", 0.3333, 0.1667, 0.5308], ["N", 0.5, 0.5, 0.5308], ["N", 0.6667, 0.8333, 0.5308], ["N", 0.5, 0.0, 0.5308], ["N", 0.6667, 0.3333, 0.5308], ["N", 0.8333, 0.6667, 0.5308], ["N", 0.8333, 0.1667, 0.5308], ["Ga", 0.0, 0.5, 0.4889], ["Ga", 0.1667, 0.8333, 0.4889], ["Ga", 0.0, 0.0, 0.4889], ["Ga", 0.1667, 0.3333, 0.4889], ["Ga", 0.3333, 0.6667, 0.4889], ["Ga", 0.3333, 0.1667, 0.4889], ["Ga", 0.5, 0.5, 0.4889], ["Ga", 0.6667, 0.8333, 0.4889], ["Ga", 0.5, 0.0, 0.4889], ["Ga", 0.6667, 0.3333, 0.4889], ["Ga", 0.8333, 0.6667, 0.4889], ["Ga", 0.8333, 0.1667, 0.4889], ["N", 0.1667, 0.6667, 0.4752], ["N", 0.3333, 1.0, 0.4752], ["N", 0.1667, 0.1667, 0.4752], ["N", 0.3333, 0.5, 0.4752], ["N", 0.5, 0.8333, 0.4752], ["N", 0.5, 0.3333, 0.4752], ["N", 0.6667, 0.6667, 0.4752], ["N", 0.8333, 1.0, 0.4752], ["N", 0.6667, 0.1667, 0.4752], ["N", 0.8333, 0.5, 0.4752], ["N", 0.0, 0.8333, 0.4752], ["N", 1.0, 0.3333, 0.4752], ["Ga", 0.1667, 0.6667, 0.4334], ["Ga", 0.3333, 1.0, 0.4334], ["Ga", 0.1667, 0.1667, 0.4334], ["Ga", 0.3333, 0.5, 0.4334], ["Ga", 0.5, 0.8333, 0.4334], ["Ga", 0.5, 0.3333, 0.4334], ["Ga", 0.6667, 0.6667, 0.4334], ["Ga", 0.8333, 1.0, 0.4334], ["Ga", 0.6667, 0.1667, 0.4334], ["Ga", 0.8333, 0.5, 0.4334], ["Ga", 0.0, 0.8333, 0.4334], ["Ga", 1.0, 0.3333, 0.4334], ["N", 0.0, 0.5, 0.4197], ["N", 0.1667, 0.8333, 0.4197], ["N", 0.0, 0.0, 0.4197], ["N", 0.1667, 0.3333, 0.4197], ["N", 0.3333, 0.6667, 0.4197], ["N", 0.3333, 0.1667, 0.4197], ["N", 0.5, 0.5, 0.4197], ["N", 0.6667, 0.8333, 0.4197], ["N", 0.5, 0.0, 0.4197], ["N", 0.6667, 0.3333, 0.4197], ["N", 0.8333, 0.6667, 0.4197], ["N", 0.8333, 0.1667, 0.4197], ["Ga", 0.0, 0.5, 0.3779], ["Ga", 0.1667, 0.8333, 0.3779], ["Ga", 0.0, 0.0, 0.3779], ["Ga", 0.1667, 0.3333, 0.3779], ["Ga", 0.3333, 0.6667, 0.3779], ["Ga", 0.3333, 0.1667, 0.3779], ["Ga", 0.5, 0.5, 0.3779], ["Ga", 0.6667, 0.8333, 0.3779], ["Ga", 0.5, 0.0, 0.3779], ["Ga", 0.6667, 0.3333, 0.3779], ["Ga", 0.8333, 0.6667, 0.3779], ["Ga", 0.8333, 0.1667, 0.3779], ["N", 0.1667, 0.6667, 0.3642], ["N", 0.3333, 1.0, 0.3642], ["N", 0.1667, 0.1667, 0.3642], ["N", 0.3333, 0.5, 0.3642], ["N", 0.5, 0.8333, 0.3642], ["N", 0.5, 0.3333, 0.3642], ["N", 0.6667, 0.6667, 0.3642], ["N", 0.8333, 1.0, 0.3642], ["N", 0.6667, 0.1667, 0.3642], ["N", 0.8333, 0.5, 0.3642], ["N", 0.0, 0.8333, 0.3642], ["N", 1.0, 0.3333, 0.3642], ["H", 0.3333, 1.0, 0.3424], ["H", 0.1667, 0.1667, 0.3424], ["H", 0.3333, 0.5, 0.3424], ["H", 0.5, 0.8333, 0.3424], ["H", 0.6667, 0.6667, 0.3424], ["H", 0.6667, 0.1667, 0.3424], ["H", 0.8333, 0.5, 0.3424], ["H", 0.0, 0.8333, 0.3424], ["H", 1.0, 0.3333, 0.3424], ["Ga", 0.0037, 0.5013, 0.9965], ["Ga", 0.1668, 0.8331, 0.9991], ["Ga", 0.9956, 0.9948, 0.0013], ["Ga", 0.1736, 0.3314, 0.0004], ["Ga", 0.3291, 0.6621, 0.0017], ["Ga", 0.3387, 0.1633, 0.9966], ["Ga", 0.5078, 0.5071, 0.0003], ["Ga", 0.6641, 0.8339, 0.0032], ["Ga", 0.4992, 0.9981, 0.0046], ["Ga", 0.6758, 0.3363, 0.0005], ["Ga", 0.838, 0.6669, 0.9979], ["Ga", 0.8336, 0.1642, 0.9986], ["N", 0.1642, 0.6658, 0.0137], ["N", 0.3314, 0.0002, 0.0143], ["N", 0.1698, 0.1617, 0.0121], ["N", 0.338, 0.4995, 0.0146], ["N", 0.4959, 0.8291, 0.0159], ["N", 0.5038, 0.3347, 0.0123], ["N", 0.674, 0.67, 0.0135], ["N", 0.833, 0.0011, 0.0147], ["N", 0.6704, 0.1664, 0.0146], ["N", 0.8398, 0.5033, 0.013], ["N", 0.9992, 0.8306, 0.014], ["N", 0.0036, 0.3324, 0.0119], ["Ga", 0.1654, 0.6665, 0.055], ["Ga", 0.3315, 0.0002, 0.0556], ["Ga", 0.1679, 0.1659, 0.0547], ["Ga", 0.3341, 0.5001, 0.0558], ["Ga", 0.4989, 0.8322, 0.0567], ["Ga", 0.5001, 0.3328, 0.0546], ["Ga", 0.6684, 0.6666, 0.0554], ["Ga", 0.8337, 0.0012, 0.0559], ["Ga", 0.6683, 0.1674, 0.0559], ["Ga", 0.8352, 0.5013, 0.0548], ["Ga", 0.9995, 0.8321, 0.0552], ["Ga", 0.0003, 0.3338, 0.0543], ["N", 0.0, 0.5, 0.0692], ["N", 0.1667, 0.8333, 0.0692], ["N", 0.0, 0.0, 0.0692], ["N", 0.1667, 0.3333, 0.0692], ["N", 0.3333, 0.6667, 0.0692], ["N", 0.3333, 0.1667, 0.0692], ["N", 0.5, 0.5, 0.0692], ["N", 0.6667, 0.8333, 0.0692], ["N", 0.5, 0.0, 0.0692], ["N", 0.6667, 0.3333, 0.0692], ["N", 0.8333, 0.6667, 0.0692], ["N", 0.8333, 0.1667, 0.0692], ["Ga", 0.0, 0.5, 0.1111], ["Ga", 0.1667, 0.8333, 0.1111], ["Ga", 0.0, 0.0, 0.1111], ["Ga", 0.1667, 0.3333, 0.1111], ["Ga", 0.3333, 0.6667, 0.1111], ["Ga", 0.3333, 0.1667, 0.1111], ["Ga", 0.5, 0.5, 0.1111], ["Ga", 0.6667, 0.8333, 0.1111], ["Ga", 0.5, 0.0, 0.1111], ["Ga", 0.6667, 0.3333, 0.1111], ["Ga", 0.8333, 0.6667, 0.1111], ["Ga", 0.8333, 0.1667, 0.1111], ["N", 0.1667, 0.6667, 0.1248], ["N", 0.3333, 1.0, 0.1248], ["N", 0.1667, 0.1667, 0.1248], ["N", 0.3333, 0.5, 0.1248], ["N", 0.5, 0.8333, 0.1248], ["N", 0.5, 0.3333, 0.1248], ["N", 0.6667, 0.6667, 0.1248], ["N", 0.8333, 1.0, 0.1248], ["N", 0.6667, 0.1667, 0.1248], ["N", 0.8333, 0.5, 0.1248], ["N", 0.0, 0.8333, 0.1248], ["N", 1.0, 0.3333, 0.1248], ["Ga", 0.1667, 0.6667, 0.1666], ["Ga", 0.3333, 1.0, 0.1666], ["Ga", 0.1667, 0.1667, 0.1666], ["Ga", 0.3333, 0.5, 0.1666], ["Ga", 0.5, 0.8333, 0.1666], ["Ga", 0.5, 0.3333, 0.1666], ["Ga", 0.6667, 0.6667, 0.1666], ["Ga", 0.8333, 1.0, 0.1666], ["Ga", 0.6667, 0.1667, 0.1666], ["Ga", 0.8333, 0.5, 0.1666], ["Ga", 0.0, 0.8333, 0.1666], ["Ga", 1.0, 0.3333, 0.1666], ["N", 0.0, 0.5, 0.1803], ["N", 0.1667, 0.8333, 0.1803], ["N", 0.0, 0.0, 0.1803], ["N", 0.1667, 0.3333, 0.1803], ["N", 0.3333, 0.6667, 0.1803], ["N", 0.3333, 0.1667, 0.1803], ["N", 0.5, 0.5, 0.1803], ["N", 0.6667, 0.8333, 0.1803], ["N", 0.5, 0.0, 0.1803], ["N", 0.6667, 0.3333, 0.1803], ["N", 0.8333, 0.6667, 0.1803], ["N", 0.8333, 0.1667, 0.1803], ["Ga", 0.0, 0.5, 0.2222], ["Ga", 0.1667, 0.8333, 0.2222], ["Ga", 0.0, 0.0, 0.2222], ["Ga", 0.1667, 0.3333, 0.2222], ["Ga", 0.3333, 0.6667, 0.2222], ["Ga", 0.3333, 0.1667, 0.2222], ["Ga", 0.5, 0.5, 0.2222], ["Ga", 0.6667, 0.8333, 0.2222], ["Ga", 0.5, 0.0, 0.2222], ["Ga", 0.6667, 0.3333, 0.2222], ["Ga", 0.8333, 0.6667, 0.2222], ["Ga", 0.8333, 0.1667, 0.2222], ["N", 0.1667, 0.6667, 0.2359], ["N", 0.3333, 1.0, 0.2359], ["N", 0.1667, 0.1667, 0.2359], ["N", 0.3333, 0.5, 0.2359], ["N", 0.5, 0.8333, 0.2359], ["N", 0.5, 0.3333, 0.2359], ["N", 0.6667, 0.6667, 0.2359], ["N", 0.8333, 1.0, 0.2359], ["N", 0.6667, 0.1667, 0.2359], ["N", 0.8333, 0.5, 0.2359], ["N", 0.0, 0.8333, 0.2359], ["N", 1.0, 0.3333, 0.2359], ["H", 0.3333, 1.0, 0.2577], ["H", 0.1667, 0.1667, 0.2577], ["H", 0.3333, 0.5, 0.2577], ["H", 0.5, 0.8333, 0.2577], ["H", 0.6667, 0.6667, 0.2577], ["H", 0.6667, 0.1667, 0.2577], ["H", 0.8333, 0.5, 0.2577], ["H", 0.0, 0.8333, 0.2577], ["H", 1.0, 0.3333, 0.2577], ["N", 0.4923, 0.5033, 0.6424], ["Ga", 0.8287, 0.8196, 0.6519], ["Be", 0.3514, 0.522, 0.8112], ["O", 0.8234, 0.8296, 0.727], ["Be", 0.8008, 0.7785, 0.7919], ["O", 0.5985, 0.5607, 0.7418], ["O", 0.3839, 0.3172, 0.9068], ["O", 0.7146, 0.1447, 0.775], ["O", 0.0111, 0.6067, 0.8464], ["O", 0.4735, 0.6394, 0.8763], ["O", 0.3714, 0.2832, 0.7503], ["O", 0.3338, 0.9268, 0.6934], ["O", 0.4705, 0.8433, 0.912], ["Ga", 0.8199, 0.6597, 0.7103], ["Ga", 0.3734, 0.271, 0.7972], ["N", 0.8407, 0.183, 0.6441], ["Ga", 0.3024, 0.1258, 0.9148], ["O", 0.9523, 0.8845, 0.7856], ["Ga", 0.3338, 0.8252, 0.6603], ["Ga", 0.5416, 0.1627, 0.9485], ["Ga", 0.3137, 0.6345, 0.7145], ["O", 0.6114, 0.2359, 0.8696], ["Ga", 0.1996, 0.6987, 0.8235], ["O", 0.28, 0.358, 0.8081], ["O", 0.0657, 0.6697, 0.7937], ["O", 0.6535, 0.3441, 0.7394], ["O", 0.9454, 0.9527, 0.963], ["N", 0.7532, 0.8321, 0.9146], ["Ga", 0.9994, 0.4922, 0.8763], ["O", 0.646, 0.1519, 0.9191], ["Ga", 0.9499, 0.6081, 0.9322], ["O", 0.2092, 0.3195, 0.8645], ["O", 0.1196, 0.0632, 0.9172], ["O", 0.7227, 0.6996, 0.6801], ["N", 0.1018, 0.1221, 0.7442], ["O", 0.2458, 0.8618, 0.8448], ["O", 0.6706, 0.8247, 0.6368], ["Ga", 0.6674, 0.5162, 0.6567], ["Ga", 0.5866, 0.1902, 0.7645], ["Ga", 0.1758, 0.5108, 0.7647], ["Ga", 0.5492, 0.0562, 0.8864], ["Ga", 0.3663, 0.4454, 0.8845], ["O", 0.2261, 0.7098, 0.7406], ["Ga", 0.003, 0.7588, 0.7694], ["O", 0.1642, 0.3075, 0.6424], ["O", 0.6359, 0.5283, 0.9056], ["Ga", 0.8629, 0.2428, 0.7984], ["O", 0.6802, 0.4673, 0.695], ["O", 0.9834, 0.6824, 0.6914], ["O", 0.528, 0.5286, 0.96], ["O", 0.6052, 0.0167, 0.7017], ["O", 0.9213, 0.0967, 0.6917], ["Ga", 0.1519, 0.4575, 0.9416], ["Ga", 0.9194, 0.0002, 0.8405], ["Ga", 0.4991, 0.1716, 0.6561], ["Ga", 0.0399, 0.2381, 0.8853], ["N", 0.4237, 0.0426, 0.7466], ["O", 0.6021, 0.9556, 0.8643], ["O", 0.9869, 0.5159, 0.6428], ["O", 0.3469, 0.0062, 0.895], ["O", 0.3249, 0.6648, 0.9626], ["Ga", 0.7724, 0.1285, 0.6862], ["Ga", 0.2584, 0.0672, 0.7505], ["N", 0.3289, 0.1656, 0.6431], ["O", 0.7013, 0.3167, 0.9621], ["Ga", 0.9818, 0.9968, 0.7165], ["Ga", 0.675, 0.632, 0.8354], ["Ga", 0.5105, 0.3845, 0.7212], ["O", 0.4063, 0.1865, 0.8304], ["O", 0.2217, 0.0795, 0.7913], ["O", 0.8203, 0.6593, 0.6352], ["N", 0.7778, 0.8101, 0.8536], ["Ga", 0.1596, 0.7918, 0.7112], ["Ga", 0.1203, 0.352, 0.8289], ["O", 0.7921, 0.3537, 0.8163], ["O", 0.3947, 0.832, 0.7978], ["N", 0.0126, 0.7834, 0.9062], ["O", 0.3612, 0.6996, 0.6358], ["O", 0.0105, 0.3105, 0.9176], ["Ga", 0.1784, 0.8306, 0.8839], ["Ga", 0.6846, 0.6503, 0.9347], ["Ga", 0.8433, 0.3067, 0.9345], ["Ga", 0.2393, 0.0194, 0.8316], ["O", 0.1087, 0.9812, 0.6932], ["O", 0.4631, 0.7424, 0.6848], ["Ga", 0.9915, 0.1518, 0.6542], ["O", 0.1452, 0.836, 0.9606], ["Ga", 0.1613, 0.9949, 0.6565], ["O", 0.8324, 0.6523, 0.9569], ["Ga", 0.3839, 0.3634, 0.9455], ["N", 0.6615, 0.3414, 0.6407], ["O", 0.4851, 0.9894, 0.9653], ["O", 0.1809, 0.8458, 0.6405], ["N", 0.4937, 0.7862, 0.7367], ["N", 0.3828, 0.1891, 0.955], ["Be", 0.6845, 0.3275, 0.7057], ["O", 0.4818, 0.0023, 0.641], ["O", 0.9904, 0.3388, 0.8583], ["O", 0.075, 0.9763, 0.8474], ["N", 0.0055, 0.4905, 0.9555], ["O", 0.1954, 0.6659, 0.6829], ["Ga", 0.4722, 0.8288, 0.9503], ["O", 0.5108, 0.6154, 0.8209], ["Ga", 0.6071, 0.2954, 0.8324], ["O", 0.8304, 0.1426, 0.9586], ["O", 0.2921, 0.5084, 0.9145], ["O", 0.8077, 0.3098, 0.6927], ["Ga", 0.0425, 0.0811, 0.7833], ["O", 0.9234, 0.0532, 0.8789], ["Ga", 0.8938, 0.5516, 0.8159], ["O", 0.2183, 0.3512, 0.9615], ["Ga", 0.8042, 0.9715, 0.9442], ["O", 0.3546, 0.347, 0.6974], ["Be", 0.4679, 0.0499, 0.7099], ["O", 0.5256, 0.2008, 0.6953], ["O", 0.2426, 0.5582, 0.8302], ["Ga", 0.6434, 0.8279, 0.8796], ["N", 0.7769, 0.6222, 0.8009], ["O", 0.6821, 0.8064, 0.7818], ["Be", 0.5414, 0.8623, 0.7067], ["Ga", 0.336, 0.3335, 0.658], ["O", 0.1241, 0.8776, 0.7423], ["O", 0.6393, 0.8424, 0.9642], ["Ga", 0.6407, 0.7509, 0.7436], ["O", 0.1777, 0.6592, 0.8897], ["Ga", 0.3486, 0.6765, 0.8961], ["O", 0.658, 0.4692, 0.8502], ["Ga", 0.9075, 0.8635, 0.888], ["N", 0.9916, 0.9872, 0.6399], ["N", 0.1942, 0.4527, 0.7279], ["Ga", 0.5032, 0.7461, 0.7967], ["Ga", 0.0566, 0.9068, 0.9399], ["Be", 0.0483, 0.6198, 0.6698], ["O", 0.3527, 0.5848, 0.7801], ["Ga", 0.3927, 0.8604, 0.7583], ["Ga", 0.6902, 0.4178, 0.8878], ["N", 0.9648, 0.1447, 0.8125], ["O", 0.5652, 0.326, 0.7901], ["Ga", 0.2263, 0.307, 0.7308], ["N", 0.8611, 0.4529, 0.9048], ["Ga", 0.5058, 0.6784, 0.6529], ["Ga", 0.6963, 0.5038, 0.7679], ["O", 0.8677, 0.6157, 0.7465], ["O", 0.0428, 0.3963, 0.7908], ["Ga", 0.8308, 0.3492, 0.6536]]}, "definitions": "The barrier for holes is the channel's valence edge less the insulator's, and that for electrons is the insulator's conduction edge less the channel's. By our own rule, the glass's valence edge passes over one filled level for every 20 anions, which in oxides usually puts it 0.2 to 0.7 eV under the highest, and with nitrogen can put it further. Its conduction edge passes over up to as many empty levels that are spread over fewer than ten atoms.", "run_times": ["r²SCAN and HSE06 on the channel's crystal (4 atoms): 11 s on 16 vCPUs (Intel Xeon).", "melt, quench and vibrations of the glass with PET-MAD, 6 runs (132 atoms): 1,112 to 2,345 s each on 4 vCPUs (AMD EPYC, Intel Xeon).", "r²SCAN relaxation of the glass in the DFT code, 6 runs (132 atoms): 238 to 666 s each on 16 vCPUs (AMD EPYC).", "levels of the glass in the DFT code, once with HSE06 and twice with dielectric-dependent PBE0, 6 runs (132 atoms): 430 to 1,389 s each on 16 vCPUs (AMD EPYC, Intel Xeon).", "melt and quench of the insulator on the channel with PET-MAD, 10 runs (313 atoms): 888 to 1,749 s each on 16 vCPUs (AMD EPYC, Intel Xeon).", "r²SCAN relaxation of the stack in the DFT code, 10 runs (403 atoms): 403 to 1,010 s each on 16 vCPUs (AMD EPYC, Intel Xeon)."]}